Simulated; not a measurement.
{"formula": "Ti3Ta2C4", "space_group": "C2/m", "property": "phonon spectrum", "method": {"name": "harmonic phonons by finite displacements in r²SCAN", "program": "The DFT code for the forces and phonopy 4.13 for the interpolation, with our own scripts for the force constants and sums", "known_error": "In our tests on crystals that r²SCAN makes metals without moments, the entropy at 298 K was typically 2% from the measured one and at worst 13% too low (13 crystals), the highest optical frequency at Γ, without any longitudinal shift, typically 4% and at worst 14% (14), and the zone's boundary wasn't tested."}, "notes": ["The force constants are from frozen waves at 14 distinct wavevectors, on a superlattice that is at least 12 Å across.", "The electrons are smeared by 0.15 eV, which weakens any anomaly that comes from the Fermi surface.", "The sums over the modes are given whether or not the crystal survives to each temperature, and leave out anharmonicity, thermal expansion and the electrons' part.", "The k-points can move a metal's low modes far: in our tests a denser mesh raised one by half in one metal, and made a large imaginary one real in another.", "An instability that the Fermi surface causes between the calculated wavevectors could be missed, as could a weak one to a uniform strain.", "The Debye temperature is that of a Debye spectrum with the same mean frequency, and can lie far from the usual one, which rests on the sound waves.", "The dispersion's lines are in the reciprocal axes of the conventional cell, and run from Γ up to the wave that doubles the primitive cell. A point with * is interpolated, which is least sure for the lowest branches, and can make a real mode imaginary.", "Wavevectors q are in the reciprocal axes of the conventional cell.", "The values leave out spin–orbit coupling."], "structure": {"cell": {"a": 10.206, "b": 3.108, "c": 7.524, "beta": 119.34}, "sites": [["Ti", "2a", 0, 0, 0], ["Ti", "4i", 0.2063, 0, 0.812], ["Ta", "4i", 0.3971, 0, 0.6106], ["C", "4i", 0.1995, 0, 0.2992], ["C", "4i", 0.3984, 0, 0.1009]], "relaxed_in": "r²SCAN", "starting_structure": "a calculated one from the Alexandria database"}, "values": {"has_imaginary_modes": false, "highest_frequency_cm-1": 721, "optical_frequencies_at_gamma_cm-1": [132, 146, 185, 190, 200, 246, 259, 267, 292, 339, 354, 388, 536, 572, 575, 583, 602, 605, 632, 636, 644, 650, 671, 721], "frequencies_at_zone_boundary_cm-1": {"q = (1, 0, 0)": [90, 103, 129, 138, 142, 184, 196, 230, 232, 265, 277, 278, 303, 342, 374, 525, 574, 581, 586, 586, 594, 638, 639, 643, 651, 665, 677], "q = (0, 0, 1/2)": [92, 93, 93, 104, 143, 153, 185, 215, 229, 264, 267, 296, 331, 358, 388, 524, 567, 573, 602, 609, 617, 619, 629, 630, 651, 678, 713], "q = (1, 0, 1/2)": [94, 102, 117, 144, 145, 164, 201, 236, 236, 265, 269, 275, 298, 344, 382, 520, 566, 578, 582, 587, 589, 613, 638, 649, 657, 677, 698], "q = (1/2, 1/2, 0)": [136, 140, 152, 153, 184, 185, 261, 279, 279, 299, 304, 340, 345, 346, 373, 564, 564, 590, 594, 612, 622, 635, 644, 667, 667, 682, 710], "q = (1/2, 1/2, 1/2)": [138, 141, 151, 158, 178, 186, 259, 277, 281, 298, 306, 334, 346, 347, 371, 565, 565, 589, 594, 606, 628, 638, 644, 650, 667, 687, 709]}, "dispersion_cm-1": {"(ζ, 0, 0)": {"ζ = 0": [0, 0, 0, 132, 146, 185, 190, 200, 246, 259, 267, 292, 339, 354, 388, 536, 572, 575, 583, 602, 605, 632, 636, 644, 650, 671, 721], "ζ = 1/2": [70, 74, 110, 139, 142, 167, 195, 223, 243, 244, 275, 280, 328, 353, 378, 529, 568, 574, 585, 596, 608, 624, 635, 649, 657, 662, 705], "ζ = 1": [90, 103, 129, 138, 142, 184, 196, 230, 232, 265, 277, 278, 303, 342, 374, 525, 574, 581, 586, 586, 594, 638, 639, 643, 651, 665, 677]}, "(0, ζ, 0)": {"ζ = 0": [0, 0, 0, 132, 146, 185, 190, 200, 246, 259, 267, 292, 339, 354, 388, 536, 572, 575, 583, 602, 605, 632, 636, 644, 650, 671, 721], "ζ = 1/2": [136, 138, 151, 155, 180, 184, 260, 277, 278, 300, 311, 331, 339, 359, 371, 564, 565, 593, 594, 609, 625, 634, 642, 649, 675, 693, 705], "ζ = 1": [90, 103, 129, 138, 142, 184, 196, 230, 232, 265, 277, 278, 303, 342, 374, 525, 574, 581, 586, 586, 594, 638, 639, 643, 651, 665, 677]}, "(0, 0, ζ)": {"ζ = 0": [0, 0, 0, 132, 146, 185, 190, 200, 246, 259, 267, 292, 339, 354, 388, 536, 572, 575, 583, 602, 605, 632, 636, 644, 650, 671, 721], "ζ = 1/4*": [52, 52, 88, 122, 133, 173, 187, 209, 238, 263, 266, 294, 334, 357, 388, 530, 567, 574, 597, 602, 609, 630, 631, 637, 651, 676, 716], "ζ = 1/2": [92, 93, 93, 104, 143, 153, 185, 215, 229, 264, 267, 296, 331, 358, 388, 524, 567, 573, 602, 609, 617, 619, 629, 630, 651, 678, 713]}}, "density_of_states": {"bin_width_cm-1": 40, "percent_of_modes": [0, 1, 4, 11, 7, 4, 9, 7, 9, 3, 0, 0, 0, 3, 14, 12, 11, 5, 0]}, "mean_frequency_cm-1": 406, "mean_frequency_by_element_cm-1": {"Ti": 300, "Ta": 158, "C": 611}, "debye_temperature_of_the_mean_frequency_K": 779, "widest_gap_cm-1": 129, "branch_groups": [{"branches": 15, "range_cm-1": [0, 388], "kinetic_energy_percent": {"Ti": 58, "Ta": 39}}, {"branches": 12, "range_cm-1": [517, 721], "kinetic_energy_percent": {"C": 97}}], "zero_point_energy_meV_per_atom": 75.6, "vibrational_free_energy_meV_per_atom": {"50 K": 75, "100 K": 74, "200 K": 67, "298 K": 54, "600 K": -22, "1000 K": -177}, "vibrational_entropy_J_per_K_mol_atoms": {"50 K": 0.7, "100 K": 3.4, "200 K": 10.2, "298 K": 16.5, "600 K": 30.9, "1000 K": 42.9}, "isochoric_heat_capacity_J_per_K_mol_atoms": {"50 K": 2.0, "100 K": 6.4, "200 K": 13.5, "298 K": 17.9, "600 K": 22.7, "1000 K": 24.1}, "isochoric_specific_heat_at_298_K_J_per_g_K": 0.29, "mean_on_site_force_constant_N_per_m": {"Ti": 271, "Ta": 318, "C": 269}, "rms_displacement_along_one_axis_at_298_K_Å": {"Ti": 0.051, "Ta": 0.048, "C": 0.058}, "rms_displacement_along_one_axis_at_0_K_Å": {"Ti": 0.036, "Ta": 0.026, "C": 0.049}, "rms_displacement_by_axis_at_298_K_Å": {"Ti": {"a": 0.051, "b": 0.052, "c": 0.051}, "Ta": {"a": 0.05, "b": 0.048, "c": 0.049}, "C": {"a": 0.059, "b": 0.057, "c": 0.059}}}, "ground_state": {"method": "r²SCAN", "program": "dft", "energy_above_hull_meV_per_atom": 35, "magnetic_order": "none"}, "notes_on_the_results": {"notes": ["The zone's boundary is listed only where a wave doubles the cell. The softest mode there has 83% of its kinetic energy on Ta and 13% on Ti, and moves the atoms mostly along a. Ta moves furthest."]}, "run_times": {"this_property": ["r²SCAN single point, 169 runs: from 14 s (9 atoms, 1,024 k-points) to 4.2 min (36 atoms, 256 k-points) on 16 vCPUs (Intel Xeon), summing to 5.0 h.", "phonopy, phonon spectrum and thermal properties from given force constants (9 atoms): 2 s on 4 vCPUs (AMD EPYC).", "phonopy, phonon density of states from given force constants (9 atoms): 2 s on 4 vCPUs (AMD EPYC).", "phonopy, phonon dispersion from given force constants (9 atoms): 2 s on 4 vCPUs (AMD EPYC).", "Together these used 81 vCPU-hours."]}}